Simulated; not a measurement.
{"formula": "Ag2GeS3", "space_group": "Cmc2_1", "property": "an insulator's band gap by Slater's half-occupation idea, a semilocal stand-in for GW", "method": {"name": "the DFT-1/2 method, starting from the crystal as relaxed in r²SCAN", "program": "VASP 6.6.1; Quantum ESPRESSO 7.5 for the free atoms' tabulated potentials", "run_in": "PBEsol-1/2", "in_general": "Ferreira, Marques and Teles's method (2008) adds to PBEsol the change in an atom's potential on losing half an electron, cut off to give the widest gap. It is self-consistent, without spin–orbit coupling. Against Tran and Blaha's measured gaps (2017), ours average 0.3 eV too wide for 32 semiconductors (at worst 1.0), and too narrow for five wide-gap oxides (0.5), seven wide-gap halides (1.0), and copper(I) oxide and halides (0.9). Quantum ESPRESSO's atomic code gives that change in the potential, and VASP the levels. Our own scripts trim the change, add it to the PAW data, choose the shells and radii, and find the band edges.", "caveats": ["Its base functional and its rule for d shells were kept here partly because the alternatives overshot measured gaps further, and this crystal may have been among those compared."]}, "values": {"band_gap_in_PBEsol-1/2_in_eV": 1.46, "excess_of_the_least_direct_gap_over_the_band_gap_in_PBEsol-1/2_in_eV": 0.19}, "structure": {"cell": {"a": 11.814, "b": 7.04, "c": 6.451}, "sites": [["Ag", "8b", 0.1549, 0.1475, 0], ["Ge", "4a", 0, 0.3407, 0.4713], ["S", "4a", 0, 0.3592, 0.8348], ["S", "8b", 0.1565, 0.1956, 0.3889]], "relaxed_in": "r²SCAN", "starting_structure": "a calculated one from the Materials Project"}, "notes_on_the_results": {"notes": ["Band gap in PBEsol-1/2, by VASP, on the structure that r²SCAN gave: 1.46 eV, indirect, from a point near k = (1, 0.09, 0) to Γ. The least direct gap is 1.65 eV, at Γ. Here k is in the reciprocal axes of the conventional cell.", "In plain PBEsol, the valence top's projection on the atoms' orbitals is 52% S p and 45% Ag d. Half an electron was taken from each of S 3p and Ag 4d.", "The radii were scanned on a coarser k-mesh, where plain PBEsol gives a gap of 0.48 eV. Each shell was scanned with the other kept shells corrected. With S 3p's potential cut off at 1.53, 1.79 and 2.10 Å, the gap is 1.35, 1.46 and 1.36 eV, against 0.87 without it, so 1.80 Å was taken, at the peak of a curve through those. With Ag 4d's potential cut off at 1.13, 1.32 and 1.54 Å, the gap is 1.41, 1.46 and 1.41 eV, against 0.75 without it, so 1.32 Å was taken.", "With the correction, the projection is 55% S p and 42% Ag d at the valence top, and 33% Ge s, 28% S p and 24% S s at the conduction bottom.", "Band gap in r²SCAN itself, by our DFT code in the ground state: 0.94 eV, indirect, from a point near k = (1, 0.22, 0) to Γ."]}, "run_times": {"this_calculation": ["VASP, PBEsol-1/2 ground state and band-edge search, with the coarser runs that choose the correction (12 atoms, 72 k-points): 11 min on 16 vCPUs (AMD EPYC)."]}}